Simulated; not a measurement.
{"formula": "Mg2Zr4Ti", "space_group": "Cmmm", "property": "plasma frequency and Fermi velocity", "method": {"name": "r²SCAN", "program": "The DFT code and BoltzTraP2 26.3.1", "known_error": "In our tests on 28 metals, its plasma frequencies missed the measured ones by 13% in the median and were mostly too high, most of all in the magnets Fe and FeSn, at 1.7 and 2.6 times the measured."}, "notes": ["BoltzTraP2 interpolated the bands from 3984 irreducible k-points. The sums over the Fermi surface are at 300 K, without spin–orbit coupling. The plasma frequency is Drude's, unscreened. All electrons are taken to have one mean free path λ, which isn't calculated. Correlations that make electrons heavier are left out.", "These are the figures of the magnetic order that is given, and can change much with that order."], "caution": "The crystal's structure or ground state is in some doubt; see the notes after the results.", "values": {"plasma_frequency_eV": 2.7, "rms_fermi_velocity_1e5_m_per_s": 2.74, "resistivity_times_mean_free_path_1e-16_ohm_m2": 21.0, "lowest_plasma_frequency_eV": 2.02, "highest_plasma_frequency_eV": 3.0, "resistivity_times_mean_free_path_along_best_axis_1e-16_ohm_m2": 16.7, "resistivity_times_mean_free_path_along_worst_axis_1e-16_ohm_m2": 37.7}, "structure": {"cell": {"a": 3.12, "b": 33.15, "c": 3.1}, "sites": [["Mg", "4i", 0, 0.2081, 0], ["Zr", "4i", 0, 0.0643, 0], ["Zr", "4j", 0, 0.3667, 0.5], ["Ti", "2c", 0.5, 0, 0.5]], "relaxed_in": "r²SCAN", "starting_structure": "a calculated one from the Alexandria database"}, "ground_state": {"method": "r²SCAN", "program": "dft", "energy_above_hull_meV_per_atom": 95, "magnetic_order": "antiferromagnetic"}, "notes_on_the_results": {"notes": ["The plasma frequency is 3.00 eV along c, 2.97 along a and 2.02 along b, with a root mean square of 2.70. On their own k-mesh, these sums have 0.85 states per eV and atom at the Fermi level.", "The resistivity times λ is 16.7 × 10⁻¹⁶ Ω m² along a, 17.7 along c and 37.7 along b, with a harmonic mean of 21.0.", "The remaining notes are on the crystal's structure and ground state.", "DFT often gives a metal weak moments that the real one lacks, so this one's may not be real."]}, "run_times": {"this_property": ["r²SCAN single point with band energies, 16 runs (14 atoms, 432 k-points, spin-polarised): from 60 s (bands at 78 k-points) to 4.9 min (bands at 466 k-points) on 16 vCPUs, summing to 31 min.", "BoltzTraP2, band interpolation and Boltzmann transport, 4 runs (14 atoms): from 5 s (24 bands, 78 irreducible k-points) to 13 s (26 bands, 1,397 irreducible k-points) on 4 vCPUs (AMD EPYC), summing to 31 s.", "BoltzTraP2, band interpolation and Boltzmann transport (14 atoms, 26 bands, 3,984 irreducible k-points): 50 s on 32 vCPUs (AMD EPYC).", "Together these used 8.9 vCPU-hours."]}}